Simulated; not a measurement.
{"material": "CsAgCl3", "space_group": "I4/mmm (139)", "method": "Plane-wave PAW DFT in our DFT code, on a perfect, fully ordered crystal, which may really be disordered, or stable only at another pressure or temperature. The main method, r²SCAN, relaxed it at 0 K within its space group, and searched its primitive cell for a lower electronic or magnetic state. Its Fermi surface is in r²SCAN, PBEsol, LAK (the meta-GGA of Lebeda, Aschebrock and Kümmel), HSE06 and r²SCAN with spin–orbit coupling, all from that structure and any moments, with no further search. Spin–orbit coupling is left out unless it's named. The interpolated bands were cut into sheets at a row of energies, for a thermal mean at 295 K, and Chambers's formula was summed over the electrons' semiclassical orbits on them, without magnetic breakdown. Except in any section on phonons, the scattering isn't calculated. Every state is assumed to have either the same mean free path λ or the same relaxation time, whose size then cancels from the weak-field Hall coefficient.", "definitions": "The Hall tensor R is that of E = (R B) × J, and is negative for electrons. Its mean is a third of its trace. The Hall density is 1/|eR|, from that mean, and counts the carriers only for a single round pocket. ρλ is the resistivity times an equal path, and its mean is that of the mean conductivity. The Hall mobility is the size of the mean R over the mean resistivity, so in an anisotropic metal it mixes directions. It's left out where the anisotropy is extreme, or puts it above the mobility for every choice of axes. The ballistic conductance is per area of the named plane. x lies along a, y in the plane of a and b, and z at right angles to both.", "tests": "Our tests, as shares of a Hall tensor's largest component (or of 0.5e-10 m³/C, if that is more), for assumed scattering: in the main method, finer meshes and sheets moved about 4,000 metals' tensors at 0 K by a median 0.3%, about one in 100 by over 10%, and the worst by 56%. Our own sum over the triangles stands in for the orbits where the usual sheets failed, where ρλ differs over tenfold between directions, or where the tensors at 0 and 295 K lie very far apart. In PBEsol, VASP with BoltzTraP2 repeated 131 cells of up to 8 atoms within a median 2.5% for equal paths and 5% for equal times, though a tenth were over about 20% off, and the worst 73%. The finer settings moved the mean transverse magnetoresistance at 100 T nm by a median 0.3% of itself and up to 20%, where it's over 0.001%. HSE06's k-mesh is twice as coarse as the others', and neither it nor the phonons' meshes were tested.", "lab_check": "Our Hall coefficients missed their lab check, which was fixed beforehand for equal paths. In 15 nonmagnetic compounds at room temperature, two of them silicides and none an aluminide, the main method's differed from the measured ones by a median 59%, with one sign wrong, and 5 of 14 elements' signs were wrong too. For equal times the compounds' differed by 57%, with no sign wrong. With the phonons' own scattering they differed by 39%, with no sign wrong, in the 14 that gave a value. Most of the measurements are of films or were read off figures, and three doubtful ones were left out. Other studies of three of our worst misses, which we looked for only afterwards, differ from those used by up to tenfold and lie nearer to ours, so these figures may overstate our errors up to twofold.", "doubts": ["Dispersion may matter to its structure, and was left out, so any weakly bound layers or chains may lie too far apart.", "Some of these results are doubtful; see the notes after them."], "with_the_phonons'_scattering": "Its phonons weren't calculated, so its stability is unchecked too.", "Hall_coefficient_at_295_K_for_assumed_scattering_1e-10_m3_C": {"r²SCAN": {"equal_mean_free_paths": {"field along a": 21.3, "field along c": -52.8, "mean": -3.38}, "equal_relaxation_times": {"field along a": 27.2, "field along c": -30.4, "mean": 8.0}}, "PBEsol": {"equal_mean_free_paths": {"field along a": 21.2, "field along c": -52.8, "mean": -3.45}, "equal_relaxation_times": {"field along a": 27.5, "field along c": -28.5, "mean": 8.85}}, "LAK": {"equal_mean_free_paths": {"field along a": 21.4, "field along c": -52.8, "mean": -3.33}, "equal_relaxation_times": {"field along a": 27.1, "field along c": -31.6, "mean": 7.52}}, "HSE06": {"equal_mean_free_paths": {"field along a": 33.0, "field along c": -65.3, "mean": 0.211}, "equal_relaxation_times": {"field along a": 35.2, "field along c": -45.2, "mean": 8.41}}, "r²SCAN with spin–orbit coupling": {"equal_mean_free_paths": {"field along a": 21.3, "field along c": -52.8, "mean": -3.4}, "equal_relaxation_times": {"field along a": 27.2, "field along c": -30.4, "mean": 7.98}}}, "its_mean_for_equal_paths": {"sign": "The methods disagree on its sign.", "range_across_methods_1e-10_m3_C": 3.66, "as_percent_of_their_mean_size": 130.0, "equal_times_give_the_opposite_sign_in": ["r²SCAN", "PBEsol", "LAK", "r²SCAN with spin–orbit coupling"]}, "by_band_in_r²SCAN_for_equal_paths": {"about": "The bands near the Fermi level, upwards in energy, but for those with next to no part. Two that a screw axis sticks together on a face of the zone count as one.", "bands": [{"percent_of_the_conductivity": 37.8, "part_of_the_mean_Hall_coefficient_1e-10_m3_C": 22.8}, {"percent_of_the_conductivity": 62.2, "part_of_the_mean_Hall_coefficient_1e-10_m3_C": -26.1}]}, "magnetoresistance": {"about": "The rise of the resistivity in a field, in % and to no finer than 0.001, for equal paths. It depends only on the field times the path. A mean is over fields and currents along x, y and z. These values have no lab check.", "transverse_mean": {"r²SCAN": {"100 T nm": 1.5, "1000 T nm": 54.0}, "PBEsol": {"100 T nm": 1.6, "1000 T nm": 55.0}, "LAK": {"100 T nm": 1.5, "1000 T nm": 53.0}, "HSE06": {"100 T nm": 1.6, "1000 T nm": 55.0}, "r²SCAN with spin–orbit coupling": {"100 T nm": 1.5, "1000 T nm": 53.0}}, "longitudinal_mean": {"r²SCAN": {"100 T nm": 0.35, "1000 T nm": 6.7}, "PBEsol": {"100 T nm": 0.39, "1000 T nm": 7.3}, "LAK": {"100 T nm": 0.34, "1000 T nm": 6.5}, "HSE06": {"100 T nm": 0.27, "1000 T nm": 5.0}, "r²SCAN with spin–orbit coupling": {"100 T nm": 0.35, "1000 T nm": 6.8}}, "in_r²SCAN_at_100_T_nm": {"field along x": {"current along x": 0.26, "current along y": 0.77, "current along z": 1.0}, "field along y": {"current along x": 0.77, "current along y": 0.26, "current along z": 1.0}, "field along z": {"current along x": 2.8, "current along y": 2.8, "current along z": 0.55}}}, "Fermi_surface": {"r²SCAN": {"rho_lambda_1e-16_ohm_m2": {"along a": 53.4, "along c": 136.0, "mean": 67.0}, "mean_speed_1e5_m_s": 4.99, "ballistic_conductance_1e15_S_m2": {"(001)": 0.0596, "(100)": 0.127, "(110)": 0.121, "(101)": 0.117, "(111)": 0.12}}, "PBEsol": {"rho_lambda_1e-16_ohm_m2": {"along a": 53.5, "along c": 135.0, "mean": 67.0}, "mean_speed_1e5_m_s": 4.95, "ballistic_conductance_1e15_S_m2": {"(001)": 0.0597, "(100)": 0.126, "(110)": 0.121, "(101)": 0.117, "(111)": 0.12}}, "LAK": {"rho_lambda_1e-16_ohm_m2": {"along a": 53.4, "along c": 137.0, "mean": 67.1}, "mean_speed_1e5_m_s": 4.86, "ballistic_conductance_1e15_S_m2": {"(001)": 0.0593, "(100)": 0.127, "(110)": 0.121, "(101)": 0.117, "(111)": 0.119}}, "HSE06": {"rho_lambda_1e-16_ohm_m2": {"along a": 57.9, "along c": 157.0, "mean": 73.3}, "mean_speed_1e5_m_s": 5.62, "ballistic_conductance_1e15_S_m2": {"(001)": 0.0503, "(100)": 0.116, "(110)": 0.112, "(101)": 0.107, "(111)": 0.111}}, "r²SCAN with spin–orbit coupling": {"rho_lambda_1e-16_ohm_m2": {"along a": 53.4, "along c": 136.0, "mean": 67.0}, "mean_speed_1e5_m_s": 4.97, "ballistic_conductance_1e15_S_m2": {"(001)": 0.0596, "(100)": 0.127, "(110)": 0.121, "(101)": 0.117, "(111)": 0.12}}}, "at_0_K": {"Hall_coefficient_1e-10_m3_C": {"r²SCAN": {"equal_mean_free_paths": {"field along a": 21.4, "field along c": -52.7, "mean": -3.3}, "equal_relaxation_times": {"field along a": 27.1, "field along c": -30.5, "mean": 7.92}}, "PBEsol": {"equal_mean_free_paths": {"field along a": 21.4, "field along c": -52.9, "mean": -3.34}, "equal_relaxation_times": {"field along a": 27.5, "field along c": -28.7, "mean": 8.8}}, "LAK": {"equal_mean_free_paths": {"field along a": 21.4, "field along c": -52.7, "mean": -3.26}, "equal_relaxation_times": {"field along a": 27.0, "field along c": -31.7, "mean": 7.43}}, "HSE06": {"equal_mean_free_paths": {"field along a": 32.9, "field along c": -65.0, "mean": 0.271}, "equal_relaxation_times": {"field along a": 35.1, "field along c": -45.2, "mean": 8.33}}, "r²SCAN with spin–orbit coupling": {"equal_mean_free_paths": {"field along a": 21.4, "field along c": -52.7, "mean": -3.31}, "equal_relaxation_times": {"field along a": 27.1, "field along c": -30.5, "mean": 7.9}}}, "largest_change_of_a_component_with_finer_meshes_and_sheets_in_r²SCAN": {"equal_mean_free_paths": {"1e-10_m3_C": 0.049, "percent_of_the_largest_component": 0.1}, "equal_relaxation_times": {"1e-10_m3_C": 0.039, "percent_of_the_largest_component": 0.1}}}, "copper_calculated_likewise": {"Hall_coefficient_at_295_K_1e-10_m3_C": {"with_the_phonons'_scattering": {"r²SCAN": -0.399, "PBEsol": -0.389, "RPBE": -0.477}, "equal_mean_free_paths": {"r²SCAN": -0.357, "PBEsol": -0.358, "LAK": -0.35, "HSE06": -0.375}, "equal_relaxation_times": {"r²SCAN": -0.452, "PBEsol": -0.453, "LAK": -0.444, "HSE06": -0.472}}, "transverse_magnetoresistance_at_100_T_nm_percent": {"r²SCAN": 0.027, "PBEsol": 0.027, "LAK": 0.027, "HSE06": 0.028}}, "structure_in_r²SCAN": {"conventional_cell": {"lengths_A": [7.2535, 7.2535, 10.5918], "angles_deg": [90.0, 90.0, 90.0]}, "primitive_vectors_A": [[-3.6267, 3.6267, 5.2959], [3.6267, -3.6267, 5.2959], [3.6267, 3.6267, -5.2959]], "fractional_sites": [["Cs", 0.75, 0.25, 0.5], ["Cs", 0.25, 0.75, 0.5], ["Ag", 0.0, 0.0, 0.0], ["Ag", 0.5, 0.5, 0.0], ["Cl", 0.2292, 0.2292, 0.0], ["Cl", 0.7708, 0.7708, 0.0], ["Cl", 0.2608, 0.2608, 0.5216], ["Cl", 0.7392, 0.7392, 0.4784], ["Cl", 0.2608, 0.7392, 0.0], ["Cl", 0.7392, 0.2608, 0.0]]}, "notes_on_the_results": {"doubts": ["The mean Hall coefficient's sign depends on the scattering: r²SCAN's for equal paths is the opposite of that for equal times, and so may be wrong.", "In r²SCAN its bands' parts of the mean Hall coefficient for equal paths nearly cancel, so unequal scattering could change even its sign.", "In r²SCAN its ρλ differs 2.6-fold between directions, so a polycrystal's Hall coefficient can lie far from this mean."]}, "run_times": ["r²SCAN relaxation of the crystal, with a search for lower electronic states, in our DFT code (10 atoms): 408 s on 32 vCPUs (AMD EPYC 9755).", "r²SCAN Fermi sheets at 295 K, with their orbits in a magnetic field, in our DFT code (10 atoms): 139 s on 16 vCPUs (Intel Xeon).", "r²SCAN Fermi sheets at 0 K, with their orbits in a magnetic field, in our DFT code, 2 runs (10 atoms): 61 to 64 s each on 16 vCPUs (Intel Xeon).", "PBEsol Fermi sheets at 295 K, with their orbits in a magnetic field, in our DFT code (10 atoms): 52 s on 16 vCPUs (AMD EPYC).", "PBEsol Fermi sheets at 0 K, with their orbits in a magnetic field, in our DFT code (10 atoms): 18 s on 16 vCPUs (AMD EPYC).", "LAK Fermi sheets at 295 K, with their orbits in a magnetic field, in our DFT code (10 atoms): 121 s on 16 vCPUs (Intel Xeon).", "LAK Fermi sheets at 0 K, with their orbits in a magnetic field, in our DFT code (10 atoms): 43 s on 16 vCPUs (Intel Xeon).", "HSE06 Fermi sheets at 295 K, with their orbits in a magnetic field, in our DFT code (10 atoms): 151 s on 16 vCPUs (AMD EPYC).", "HSE06 Fermi sheets at 0 K, with their orbits in a magnetic field, in our DFT code (10 atoms): 102 s on 16 vCPUs (AMD EPYC).", "r²SCAN with spin–orbit coupling Fermi sheets at 295 K, with their orbits in a magnetic field, in our DFT code (10 atoms): 88 s on 16 vCPUs (AMD EPYC).", "r²SCAN with spin–orbit coupling Fermi sheets at 0 K, with their orbits in a magnetic field, in our DFT code (10 atoms): 184 s on 16 vCPUs (Intel Xeon)."]}